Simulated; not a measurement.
{"formula": "Sr2AgBi", "space_group": "P4/mmm", "property": "relaxed structure and formation energy", "method": {"name": "r²SCAN+rVV10", "program": "dft"}, "notes": ["A learned potential took the relaxation's first steps, and DFT finished it. No distortion of lower symmetry was looked for, except any that an order of spins or orbitals brings, so the crystal may be unstable against one.", "The values with spin–orbit coupling rest on a further run, with no atom moved. All the others leave it out.", "The hull is built from a list of measured and predicted phases of these elements, in the same method. Most of those were relaxed by a learned potential and then loosely by DFT, which in a few left the potential's cell as it was.", "In our tests the cohesive energies of 22 transition metals missed by 0.4 eV per atom on average, and a compound carries its elements' errors in proportion.", "Without spin–orbit coupling, which lowers free atoms of Tl, Pb, Bi and Po, the cohesive energy is too high.", "The states at the Fermi level are averaged over about 0.1 eV.", "The formation energy is relative to fcc Sr (ferromagnetic in r²SCAN+rVV10, unlike the real metal; the moments lower that metal by about 8 meV per Sr atom), fcc Ag and rhombohedral Bi."], "values": {"formation_energy_eV_per_atom": -0.664, "energy_above_hull_meV_per_atom": 137, "cohesive_energy_eV_per_atom": 3.07, "band_gap_eV": 0.0, "states_at_fermi_level_per_eV_per_atom": 0.3, "unenhanced_sommerfeld_coefficient_mJ_per_K2_per_mol_of_atoms": 0.71, "density_g_per_cm3": 6.44, "volume_Å3_per_atom": 31.71, "magnetic_order": "none", "formation_energy_with_spin_orbit_eV_per_atom": -0.66, "band_gap_with_spin_orbit_eV": 0.0, "states_at_fermi_level_with_spin_orbit_per_eV_per_atom": 0.32, "dimensions_of_bonding": 3, "is_polar": false, "nearest_neighbours_Å": {"Sr–Ag": 3.46, "Sr–Bi": 3.46}, "neighbours": {"Sr": "4 Ag at 3.46 Å, 4 Bi at 3.46 Å and 4 Sr at 3.90 Å", "Ag": "8 Sr at 3.46 Å", "Bi": "8 Sr at 3.46 Å"}, "shortest_distances_of_other_pairs_Å": {"Ag–Bi": 3.9}, "lowest_mixture_of_other_formulas": [{"formula": "Sr5Bi3", "space_group": "P6_3/mcm", "share_of_atoms": 0.667, "formation_energy_eV_per_atom": -1.096, "structure_is_from": "the Materials Project"}, {"formula": "SrAg5", "space_group": "P6/mmm", "share_of_atoms": 0.167, "formation_energy_eV_per_atom": -0.161, "structure_is_from": "the Materials Project"}, {"formula": "SrAg2", "space_group": "Imma", "share_of_atoms": 0.167, "formation_energy_eV_per_atom": -0.263, "structure_is_from": "the Materials Project"}], "energy_above_that_mixture_meV_per_atom": 137}, "structure": {"cell": {"a": 5.518, "c": 4.166}, "sites": [["Sr", "2e", 0, 0.5, 0.5], ["Ag", "1a", 0, 0, 0], ["Bi", "1c", 0.5, 0.5, 0]], "relaxed_in": "r²SCAN+rVV10", "before_relaxation": {"source": "a calculated one from the Alexandria database", "space_group": "P4/mmm", "cell": {"a": 5.649, "c": 4.15}, "sites": [["Sr", "2e", 0, 0.5, 0.5], ["Ag", "1a", 0, 0, 0], ["Bi", "1c", 0.5, 0.5, 0]]}}, "notes_on_the_results": {"notes": ["Another structure of this formula, one built by analogy with a form of Sr₂AuBi, in space group Fm-3m, lies 59 meV per atom below the crystal. That structure has a formation energy of −0.723 eV per atom and 31.7 Å³ per atom, and is listed with 4 atoms in its primitive cell. On its own mesh of k-points, that structure's gap is 0.2 eV in r²SCAN+rVV10 (a full calculation, which looks between those k-points, may find it up to 1 eV narrower, or closed).", "No moments survive from a start with parallel spins.", "Its electrons could fill whole bands, but these overlap the next by at least 1.66 eV."], "on_the_method": {"known_error": "On compounds with a large volume per atom in our tests, it missed measured formation enthalpies by 0.06 eV per atom and volumes by 1.7% on average. Its competing phases and elements may have used any of our builds. Put on one zero, their energies agreed within 0.13 meV per atom in nine of ten, but about one magnetic run in fifty ended in another state."}}, "run_times": {"relaxation_and_ground_state": ["The learned potential PET-MAD, first guess at the structure, which DFT may not use (4 atoms): 9 s on 4 vCPUs (AMD EPYC).", "r²SCAN+rVV10 single point, 3 runs (4 atoms): from 6 s (250 k-points, light settings) to 12 s (250 k-points, spin-polarised, light settings) on 4 vCPUs (Intel Xeon), summing to 29 s.", "r²SCAN+rVV10 relaxation (4 atoms, 300 k-points, 4 steps): 13 s on 4 vCPUs (Intel Xeon).", "r²SCAN+rVV10 relaxation (4 atoms, 1,620 k-points, 4 steps): 20 s on 16 vCPUs (Intel Xeon).", "r²SCAN+rVV10 single point with band energies (4 atoms, 350 k-points, bands at 165 k-points): 16 s on 4 vCPUs (Intel Xeon).", "r²SCAN+rVV10 single point with density of states (4 atoms, 1,372 k-points): 28 s on 4 vCPUs (Intel Xeon).", "r²SCAN+rVV10+SOC single point with density of states (4 atoms, 1,372 k-points): 21 s on 16 vCPUs (Intel Xeon).", "Together these used 17 vCPU-minutes."]}}